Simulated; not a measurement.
{"property": "capture of carriers at a defect's level", "host": "monoclinic HfO₂", "formula": "HfO2", "space_group": "P2_1/c", "defect": "Nb on a site of Hf next to Sn on a site of Hf", "symbol": "Nb_Hf–Sn_Hf", "level": "(-1/-2)", "method": "Every value is calculated by DFT, and not measured, in our plane-wave PAW DFT code. Each is under its method's name: the screened hybrid HSE06; DD-r²SCAN, which is r²SCAN with a share of 1/ε∞ = 0.22 of unscreened exact exchange; the middle-range hybrid HISS; or plain r²SCAN, whose gap is too narrow. The cell has 144 sites, on r²SCAN's lattice, with one mean-value k-point and smooth cutoffs centred on 510 eV (HSE06 and HISS) and 540 eV (DD-r²SCAN and r²SCAN). Each charge's start came from a search of many sites, shapes and spins in r²SCAN and HSE06, on an earlier build. HSE06 relaxed those starts. To find two states that a downhill path joins, one charge's structure is then given the other charge and relaxed. Each method relaxed both states at those spins, and followed each along the line through the minima, with closed shells kept unpolarised. Lower electronic states were searched for at both minima's structures, and not at the other points. The points take a looser SCF tolerance than the default, which moved a test's energy by under 0.2 meV. Where the carrier leaves its orbital on the defect, the difference of the two curves is extended as a straight line. Levels have Kumagai and Oba's correction (Phys. Rev. B 89, 195205), and count from that method's own band edges. The ions beyond the cell are added, as a second vibration that a point charge displaces, to the relaxation energies, Huang–Rhys factors, light, barriers and cross-sections. Cross-sections follow Alkauskas, Yan and Van de Walle (Phys. Rev. B 90, 075202), on each method's anharmonic curves. All take HSE06's electron–phonon coupling with the bands within 26 meV of the edge, uncorrected for the cell's charge, and a point charge's Sommerfeld factor at HSE06's harmonic mean mass. That analysis is by our own code. There is no spin–orbit coupling, dispersion term, vibrational entropy or narrowing of the gap by vibrations.", "lab_check": {"result": "This kind missed most of the marks that were set before it was compared with measurements. Only its levels passed. The figures are HSE06's, mostly for Si, Ge and GaN, and no gate oxide or silicon nitride was checked.", "levels": "Passed in HSE06 and DD-r²SCAN, and missed in the other two. 55 of 57 were found, and missed by 0.13 eV on average (10% of the gap), and by up to 0.67. DD-r²SCAN's missed by 0.13, HISS's by 0.18 and r²SCAN's by 0.28. Differences within a host missed by 0.14 eV, which is 90% of their mean size, though those over 0.2 eV had the right sign in 93% of pairs. The only three in oxides (Ga₂O₃ and ZnO) were all about 0.4 eV too shallow (34 to 71% of their depth). HSE06's gaps of GaN and AlN are 8% too narrow, and the other hybrids' 5 to 16% too wide. Oxides' gaps may be further off.", "relaxation_energies": "Missed. 20 were too large by 0.17 eV on average (53% of the measured mean), as an offset and not a factor, and the other hybrids' were larger still. In GaN about 0.07 eV of that comes from how the measured ones are defined. Changes within a host were good to 28%, and those over 0.1 eV had the right sign in 96% of pairs. Ten phonon energies were 37% too low, largely as they leave out the ions beyond the cell.", "light": "Missed. All 16 energies were too low, by 0.45 eV on average (17%; DD-r²SCAN's missed by 12% and HISS's by 11%) and by up to 1.3 in ZnO, though changes over 0.2 eV within a host all had the right sign. Ten widths in GaN were within 11% on average, but their order was unreliable.", "cross_sections": "Missed badly. 30 of 44 got a value. The 16 that release under three times their relaxation energy were off by a median factor of 10, and by up to 10⁵. The other 14 were off by a median factor of about 6,000, and by up to 10¹⁰ or more, nearly all too low, as were all 7 at attractive centres.", "barriers": "Missed. The cross-sections' own had a value for only 11, which missed by 0.02 eV on average, or as much as their size. Of the 16 classical barriers on the curves, 8 were under 0.1 eV, and the rest were 0.12 to 2.3 eV. So a high barrier or a small cross-section here doesn't show that the real capture is slow."}, "known_error": "A random sample, of 69 levels of 25 defects, was repeated in HSE06 in a cell about twice as large, at one k-point. In gaps over 2 eV the levels moved by 0.3% of the gap on average, the relaxation energies by 1.5% of their mean and the barriers by 5% of theirs. In narrower gaps those were 1.3%, 7% and 27%, the last mostly in a few cases. Cross-sections typically moved under twofold, but at worst by over 10⁵ (in Ge). By the later, fuller set of those repeats, about one in nine distances between the minima, and one in seven Huang–Rhys factors, moved by 10% or more. Searching 26 crossings in all coordinates changed their barriers by about 20% of their mean, and lowered 5 by over 0.1 eV. In a small cell, VASP's HSE06 repeated 172 sums of the two relaxation energies to 0.3% of their mean in the wider gaps, and to 0.5% in the narrower. In one more it ended in another electronic state, and was 55% higher. A barrier that rests on an extended curve is rough. Searching 61 defects again, with three times the random moves, found a lower state at 7 of their 183 stable charges (4%).", "definitions": "Q is the mass-weighted distance along the straight line from the higher charge's minimum (x = 0) to the lower's (x = 1). A charge's relaxation energy is its energy at the other's structure above its own minimum. Its phonon energy is from the cell's curvature along Q about that minimum, and its Huang–Rhys factor counts the phonons in its relaxation. A barrier on the curves is the least classical energy at which the two states meet, with the carrier at its band's edge. Tunnelling or a crossing off the line can make a real activation energy far lower, and a repulsive centre's field adds to it. Marcus's is (released − λ)²/4λ, for the mean relaxation energy λ, where the two are within twofold. A capture is inverted if it releases more than the final charge's relaxation energy. Light's energies are vertical ones, between the level and that band's edge. They're given where they lie in the gap and both charges keep the carrier on the defect, and don't show that it glows. A width is at half height, for a Gaussian. It takes one vibration along the line for all those in the cell, and so is narrower than they would give wherever soft and stiff ones both take part. A cross-section is for direct capture by many phonons alone, into one final structure, and is the coefficient over √(3kT/m), with the density-of-states mass. It leaves out capture through excited or hydrogen-like states, other vibrations, Auger capture and light, so a real one can be far larger. The carrier is taken to be in its band, though many oxides trap holes by themselves. A host's atom between the sites, with an empty site beside it, has sometimes just swung aside by about 1 Å, with its bonds whole. A small v is a vacancy.", "notes_with_values_in_HSE06_unless_they_name_another_method": ["In this host HSE06 traps a hole with no defect, about 0.11 eV from its band's edge. So a defect binds one only by as much as its level is deeper than that.", "Some of these results are doubtful; see the notes after them."], "band_gap_eV": {"HSE06": 5.72, "DD-r²SCAN": 6.58, "HISS": 6.58, "r²SCAN": 4.59}, "level_above_valence_band_eV": {"HSE06": 4.24, "DD-r²SCAN": 4.79, "HISS": 4.95, "r²SCAN": 3.72}, "distance_between_the_minima_u½Å": {"HSE06": 2.1, "DD-r²SCAN": 2.22, "HISS": 2.18, "r²SCAN": 3.82}, "longest_move_of_an_atom_Å": {"HSE06": 0.19, "DD-r²SCAN": 0.2, "HISS": 0.2, "r²SCAN": 0.34}, "part_of_each_relaxation_energy_from_ions_beyond_the_cell_eV": 0.28, "states": [{"charge": -1, "net_spin_μB": 2, "structure_in_HSE06": "One Nb lies on a 7-fold site of Hf, with 7 O at 2.02 to 2.26 Å. One Sn lies on a 7-fold site of Hf, with 7 O at 2.08 to 2.51 Å. Those two atoms are 3.23 Å apart.", "relaxation_energy_eV": {"HSE06": 1.18, "DD-r²SCAN": 1.23, "HISS": 1.3, "r²SCAN": 1.28}, "phonon_energy_meV": {"HSE06": 42, "DD-r²SCAN": 41, "HISS": 43, "r²SCAN": 43}, "Huang_Rhys_factor": {"HSE06": 25.0, "DD-r²SCAN": 27.0, "HISS": 27.0, "r²SCAN": 27.0}}, {"charge": -2, "net_spin_μB": 1, "structure_in_HSE06": "One Nb lies on a 7-fold site of Hf, with 7 O at 1.95 to 2.27 Å. One Sn lies on a 7-fold site of Hf, with 7 O at 2.14 to 2.59 Å. Those two atoms are 3.22 Å apart.", "relaxation_is_a_rough_one_from_an_extended_curve_in": "r²SCAN", "relaxation_energy_eV": {"HSE06": 1.06, "DD-r²SCAN": 1.05, "HISS": 1.16, "r²SCAN": 1.23}, "phonon_energy_meV": {"HSE06": 40, "DD-r²SCAN": 39, "HISS": 41, "r²SCAN": 37}, "Huang_Rhys_factor": {"HSE06": 23.0, "DD-r²SCAN": 23.0, "HISS": 25.0, "r²SCAN": 29.0}}], "electron_capture": {"reaction": "Nb_Hf–Sn_Hf(-1) + e⁻ → Nb_Hf–Sn_Hf(-2)", "centre": "repulsive", "energy_released_eV": {"HSE06": 1.48, "DD-r²SCAN": 1.79, "HISS": 1.62, "r²SCAN": 0.86}, "barrier_rests_on_an_extended_curve_in": "HSE06, DD-r²SCAN, HISS and r²SCAN", "barrier_on_the_curves_eV": {"HSE06": 0.06, "HISS": 0.03, "r²SCAN": 0.06}, "Marcus's_barrier_eV": {"HSE06": 0.03, "DD-r²SCAN": 0.09, "HISS": 0.03, "r²SCAN": 0.03}, "emitted_light_eV": {"HSE06": 0.42, "DD-r²SCAN": 0.74, "HISS": 0.47}, "absorbed_light_that_frees_the_carrier_eV": {"HSE06": 2.66, "DD-r²SCAN": 3.03, "HISS": 2.92, "r²SCAN": 2.14}, "direct_multiphonon_cross_section_at_300_K_cm²": {"HSE06": 1.9e-17, "DD-r²SCAN": 6.8e-18, "HISS": 3e-17, "r²SCAN": 5e-17}, "its_range_among_the_hybrids_in_decades": 0.6, "in_HSE06": {"coupling_eV_per_u½Å": 0.024, "coupling_taken_at": "Nb_Hf–Sn_Hf(-2)", "Sommerfeld_factor_at_300_K": 0.009, "coefficient_at_300_K_cm³_per_s": 1.8e-10, "cross_section_cm²": {"150 K": 3.8e-18, "450 K": 4.3e-17}, "its_activation_energy_near_300_K_eV": 0.06}}, "hole_capture": {"reaction": "Nb_Hf–Sn_Hf(-2) + h⁺ → Nb_Hf–Sn_Hf(-1)", "centre": "attractive", "energy_released_eV": {"HSE06": 4.24, "DD-r²SCAN": 4.79, "HISS": 4.95, "r²SCAN": 3.72}, "barrier_on_the_curves_eV": {"DD-r²SCAN": "over 2.5", "HISS": "over 2.5"}, "Marcus's_barrier_eV": {"HSE06": 2.17, "DD-r²SCAN": "over 2.5", "HISS": "over 2.5", "r²SCAN": 1.22}, "emitted_light_eV": {"HSE06": 3.06, "DD-r²SCAN": 3.55, "HISS": 3.66, "r²SCAN": 2.44}, "its_width_at_0_K_eV": {"HSE06": 0.57, "DD-r²SCAN": 0.58, "HISS": 0.6, "r²SCAN": 0.53}, "absorbed_light_that_frees_the_carrier_eV": {"HSE06": 5.3, "DD-r²SCAN": 5.84, "HISS": 6.11}, "doubts_on_the_cross_section": "In HSE06 the capture releases over three times its relaxation energy, where one vibration gives far too little, and other routes usually take over. An attractive centre often captures much faster through its hydrogen-like states.", "direct_multiphonon_cross_section_at_300_K_cm²": {"HSE06": "under 1e-24", "DD-r²SCAN": "under 1e-24", "HISS": "under 1e-24", "r²SCAN": "under 1e-24"}, "in_HSE06": {"coupling_eV_per_u½Å": 0.0022, "coupling_taken_at": "Nb_Hf–Sn_Hf(-1)", "Sommerfeld_factor_at_300_K": 30.0}}, "agreement_between_methods": {"the_level_lies": {"in the gap's upper half": "HSE06, DD-r²SCAN, HISS and r²SCAN"}, "the_lower_barrier_on_the_curves_is": {"the electron's": "HSE06, DD-r²SCAN, HISS and r²SCAN"}, "the_electron's_capture_is": {"inverted": "HSE06, DD-r²SCAN and HISS", "not inverted": "r²SCAN"}, "the_hole's_capture_is": {"inverted": "HSE06, DD-r²SCAN, HISS and r²SCAN"}, "range_of_λ_among_the_hybrids_as_percent_of_its_mean": 9}, "atoms_in_HSE06": {"orbital_that_takes_the_carrier": "By Löwdin's projections at x = 0.5 and one k-point, which can make like atoms differ, it has 49% on Sn1 (mostly s), 6% on O9 (mostly p) and 5% on O4 (mostly p), and 3% on the half of the atoms that is furthest from the defect.", "bonds_and_near_distances_that_change_most_Å_from_-1_to_-2": ["O10–Sn1 2.317 → 2.511", "O11–Sn1 2.348 → 2.539", "O9–Sn1 2.317 → 2.485", "O3–Sn1 2.151 → 2.253", "O6–Nb1 2.185 → 2.270", "Hf1–O9 2.158 → 2.076"], "columns": "atom | place at x = 0, in Å from the defect's middle | move to x = 1, in Å | moments at x = 0 and 1, in μB | Bader charges likewise", "nearest_atoms": ["Nb1 | -1.20 0.22 -1.06 | 0.00 -0.01 0.00 | 0.79 0.77 | 2.55 2.52", "Sn1 | 1.20 -0.22 1.06 | -0.04 0.01 0.04 | 0.40 0.00 | 2.11 1.57", "O1 | -0.01 1.68 -1.78 | 0.01 0.01 0.01 | 0.03 0.03 | -1.33 -1.33", "O2 | -0.60 0.81 0.78 | -0.16 -0.05 -0.01 | 0.06 0.00 | -1.31 -1.31", "O3 | 0.49 -0.91 -0.85 | -0.01 0.01 -0.09 | 0.06 0.03 | -1.32 -1.32", "O5 | -1.80 -1.27 -2.47 | -0.02 -0.01 -0.01 | 0.03 0.02 | -1.39 -1.39", "O6 | -2.81 1.32 -0.08 | -0.10 0.02 -0.01 | 0.03 0.02 | -1.38 -1.39", "O7 | -2.29 1.22 -2.68 | 0.00 -0.01 0.00 | 0.01 0.01 | -1.39 -1.39", "O8 | -2.26 -1.36 0.14 | -0.02 -0.03 -0.01 | 0.01 0.01 | -1.39 -1.40", "O9 | 2.00 1.30 2.62 | 0.10 0.11 0.12 | 0.09 0.00 | -1.38 -1.39", "O10 | 2.92 -1.41 0.07 | 0.10 -0.07 -0.07 | 0.05 0.00 | -1.40 -1.40", "O11 | 2.44 1.38 -0.12 | 0.12 0.10 -0.05 | 0.05 0.00 | -1.39 -1.38", "O12 | 2.51 -1.37 2.86 | 0.04 -0.04 0.06 | 0.04 0.00 | -1.39 -1.40", "Hf1 | 0.88 2.76 3.73 | 0.01 0.00 0.00 | 0.01 0.00 | 2.77 2.76"]}, "curves_in_HSE06": {"columns": "x | Q in u½Å | the cell's energy in eV above its own minimum, of Nb_Hf–Sn_Hf(-1) | of Nb_Hf–Sn_Hf(-2). Brackets mark a point that the curve leaves out, as one charge's electrons are changing their state there or before it, and a dash one that wasn't obtained.", "points": ["-2.43 | -5.10 | 4.692 | (6.353)", "-0.83 | -1.75 | 0.409 | (1.775)", "-0.39 | -0.82 | 0.135 | (1.202)", "0.00 | 0.00 | 0.000 | 0.780", "0.25 | 0.53 | 0.057 | 0.460", "0.50 | 1.05 | 0.229 | 0.208", "0.75 | 1.58 | 0.509 | 0.052", "1.00 | 2.10 | 0.892 | 0.000", "1.41 | 2.96 | 1.717 | 0.139", "1.85 | 3.89 | 2.853 | 0.592", "2.32 | 4.87 | 4.282 | 1.386", "2.83 | 5.95 | 6.029 | 2.580"]}, "host_crystal": {"primitive_cell_Å": ["5.1136 0.0000 -0.0068", "0.0000 5.1816 0.0000", "-0.8647 0.0000 5.2237"], "supercell_matrix": [[-1, 2, -1], [1, 2, 1], [2, -1, -1]], "nearest_image_Å": 12.4, "means_over_directions_in_r²SCAN": {"optical_permittivity": 4.55, "static_permittivity": 17.6, "mean_longitudinal_optical_phonon_meV": 83}, "masses_of_one_band_and_valley_in_HSE06": {"electron": {"density_of_states": 1.6, "harmonic_mean": 1.3}, "hole": {"density_of_states": 3.1, "harmonic_mean": 2.7}}}, "notes_on_the_results": {"notes_with_values_in_HSE06_unless_they_name_another_method": ["This Nb_Hf–Sn_Hf(-1) lies 0.22 eV above the lowest that was found at that charge, and so is metastable. The level between the two charges' lowest states is at 4.46 eV from the valence band's edge.", "Nb_Hf–Sn_Hf(-1) is never the lowest charge (a negative U), by at least 0.05 eV: 0 and -2 are equal at 4.52 eV from the valence band's edge.", "At the other charge's structure Nb_Hf–Sn_Hf(-1) has a lower electronic state than the one whose values are given: by 0.42 eV in r²SCAN (net spin 0 μB).", "In DD-r²SCAN Nb_Hf–Sn_Hf(-2) changes its electronic state on the way to the conduction band, probably as its remaining hole hops to the carrier's atom. Its curve is extended from before that change.", "In HISS the curves leave out one or more points at or between the minima, from where the energy or slope breaks from their trend, so barriers beyond that are less sure."]}, "run_times": ["HSE06 relaxation and search for lower electronic states in our DFT code, 4 runs (144 atoms): 52 to 65 s each on one H100.", "HSE06 in our DFT code: both charges' relaxations, the points of both curves, and the searches for lower electronic states (144 atoms): 460 s on one H100.", "HSE06 relaxation of the perfect supercell, and band edges in the primitive cell, in our DFT code (144 atoms): 19 s on one H200.", "HSE06 electron–phonon couplings with the band edges in our DFT code (144 atoms): 228 s on one H100.", "DD-r²SCAN in our DFT code: both charges' relaxations, the points of both curves, and the searches for lower electronic states (144 atoms): 543 s on one H100.", "DD-r²SCAN relaxation of the perfect supercell, and band edges in the primitive cell, in our DFT code (144 atoms): 17 s on one H200.", "HISS in our DFT code: both charges' relaxations, the points of both curves, and the searches for lower electronic states (144 atoms): 523 s on one H100.", "HISS relaxation of the perfect supercell, and band edges in the primitive cell, in our DFT code (144 atoms): 49 s on one H200.", "r²SCAN in our DFT code: both charges' relaxations, the points of both curves, and the searches for lower electronic states (144 atoms): 2,183 s on 32 vCPUs (AMD EPYC 9755).", "r²SCAN relaxation of the perfect supercell, and band edges in the primitive cell, in our DFT code (144 atoms): 20 s on 32 vCPUs (AMD EPYC)."]}